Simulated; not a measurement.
{"formula": "CoCuSn4", "space_group": "P4/mmm", "property": "orbital make-up of the electronic states", "method": {"name": "r²SCAN, with Löwdin's projections of the states", "program": "our DFT code", "known_error": "In our tests on 61 crystals, our DFT code and VASP agreed within 0.05 eV on a centre and 1 point on a share nine times in ten, but another choice of orbitals often changes a share by 10 to 60% of itself, and typically moves a centre by 0.1 eV, or by 0.3 for an early metal's d and 0.7 for a metal's p."}, "notes": ["Our DFT code projects the states on free atoms' orbitals, made orthogonal by Löwdin's method, and our own script averages over energy, so counts and shares are approximate.", "A shell's centre is the mean energy of the middle 80% of its filled states, over all its element's atoms, and its marks are the means around their 10% and 90% points. Its count includes its share of the bonds, so a formally empty shell has one too.", "Energies are from the Fermi level, and states are counted down to −12 eV, or −17 for Sn 5s and Sn 5p. A shell may have gaps between its marks, so its centre is a mean and needn't be a level. Weight in a distant band can pull a mark far out, and the centre too.", "Densities of states are of both spins, and are converged to about 5%, except beside narrow peaks and in dips. Those at the Fermi level are averaged over about 0.1 eV, so beside a steep edge they take in its tail.", "The rest of the states lies in shells that aren't named, such as most elements' outer s, or in no orbital, as between the atoms. Most metals' empty p shells aren't projected on, so their neighbours' counts and shares take in part of that weight.", "These states are calculated without spin–orbit coupling, which would split Sn 5p.", "The remaining notes are on the crystal's structure and ground state.", "r²SCAN puts the magnetic metals Cr, Fe and Co too low in energy beside many of their compounds, so one that has been made can seem unstable, most of all where that element is among its competing phases. r²SCAN puts grey tin, the reference for Sn, about 0.1 eV per atom too far below white tin, the metal (against the real difference in Mehl et al., arXiv:2010.07168). So a metal's formation energy can be about 0.1 eV too high for each Sn atom, as our fit to measured intermetallics also finds, with a wide scatter. That changes its energy above the hull only where elemental Sn is a competing phase."], "caution": "The crystal's structure or ground state is in some doubt; see the notes after the results.", "structure": {"cell": {"a": 4.442, "c": 6.283}, "sites": [["Co", "1a", 0, 0, 0], ["Cu", "1d", 0.5, 0.5, 0.5], ["Sn", "4i", 0, 0.5, 0.2434]], "relaxed_in": "r²SCAN", "starting_structure": "a calculated one from the Alexandria database"}, "values": {"filled_shells": {"Co 3d": {"electrons_per_atom": 8.0, "centre_eV": -1.72, "lower_mark_eV": -3.2, "upper_mark_eV": -0.7}, "Cu 3d": {"electrons_per_atom": 9.7, "centre_eV": -3.83, "lower_mark_eV": -4.6, "upper_mark_eV": -2.9}, "Sn 5s": {"electrons_per_atom": 1.5, "centre_eV": -7.57, "lower_mark_eV": -10.5, "upper_mark_eV": -2.3}, "Sn 5p": {"electrons_per_atom": 2.7, "centre_eV": -3.78, "lower_mark_eV": -8.4, "upper_mark_eV": -0.9}}, "states_at_the_fermi_level_per_eV_per_atom": 0.31, "mean_states_per_eV_per_atom_in_ranges_from_the_fermi_level": {"−1.5 to 0 eV": 0.71, "−0.3 to 0 eV": 0.4, "0 to 0.3 eV": 0.33, "0 to 1.5 eV": 0.43}, "shares_at_the_fermi_level_percent": {"Sn 5p": 39, "Co 3d": 34, "Sn 5s": 17, "Cu 3d": 4, "the rest": 6}, "states_at_the_fermi_level_per_eV_per_atom_of_its_element": {"Co 3d": 0.63, "Cu 3d": 0.07, "Sn 5s": 0.08, "Sn 5p": 0.18}}, "ground_state": {"method": "r²SCAN", "program": "our DFT code", "energy_above_hull_meV_per_atom": 68, "magnetic_order": "antiferromagnetic"}, "notes_on_the_results": {"notes": ["Within 1.5 eV of the Fermi level the density of states, per eV and atom and averaged over about 0.1 eV, is highest (1.25) at the lower end of that range. Within 1.5 eV of the Fermi level it is lowest (0.26) at the upper end of that range.", "The remaining notes are on the crystal's structure and ground state.", "DFT often gives a metal weak moments that the real one lacks, so this one's may not be real."]}, "run_times": {"this_property": ["Our DFT code, r²SCAN single point with density of states (12 atoms, 6×6×6 k-mesh, 11×11×11 k-mesh for the density of states, spin-polarised): 45 s on 16 vCPUs (AMD EPYC)."]}}